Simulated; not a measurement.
{"formula": "Sr2AlSbS5", "space_group": "Cmc2_1", "property": "Mössbauer parameters", "of": {"nucleus": "121Sb"}, "method": {"name": "r²SCAN", "program": "dft", "known_error": "In our tests its isomer shifts missed 16 measured ones by 0.5 mm/s on average, and its quadrupole couplings missed 83 measured ones of various elements, three of them Sb's, by 10% in the median."}, "notes": ["The parameters are for atoms at rest. Velocities are for the γ ray of 37.13 keV. The coupling is eQVzz, for the ground level's tabulated quadrupole moment Q of −543 mb (Stone, IAEA, INDC(NDS)-0833, 2021).", "The isomer shift is against InSb, from the density at the nucleus by a straight line that is fitted to the measured shifts of 16 sites. In our tests that line put InSb itself at +0.47 mm/s, and not at zero. How well it ranks similar crystals hasn't been tested.", "Spin–orbit coupling is left out, which can move the gradients at and beside Sb. In our tests it moved some heavy elements' by next to nothing, and Bi's in Bi₂Se₃ by over half.", "The remaining notes are on the crystal's structure and ground state.", "The gap in r²SCAN is typically 20 to 30% too narrow, by our tests."], "structure": {"cell": {"a": 3.947, "b": 17.549, "c": 12.576}, "sites": [["Sr", "4a", 0, 0.1116, 0], ["Sr", "4a", 0, 0.1286, 0.3516], ["Al", "4a", 0, 0.4531, 0.2649], ["Sb", "4a", 0, 0.2018, 0.6432], ["S", "4a", 0, 0.0147, 0.6783], ["S", "4a", 0, 0.2842, 0.9982], ["S", "4a", 0, 0.3272, 0.3044], ["S", "4a", 0, 0.3403, 0.6734], ["S", "4a", 0, 0.4911, 0.9226]], "relaxed_in": "r²SCAN", "starting_structure": "a calculated one from the Alexandria database"}, "values": {"sites": {"Sb": {"isomer_shift_mm_per_s": -7.57, "quadrupole_coupling_mm_per_s": 7.66, "Vzz_1e21_V_per_m2": -17.5, "asymmetry": 0.06, "Vzz_axis": "along b (towards a neighbouring S)"}}}, "ground_state": {"method": "r²SCAN", "program": "dft", "energy_above_hull_meV_per_atom": 34, "magnetic_order": "none"}, "notes_on_the_results": {"notes": ["By Löwdin's projections, Sb's valence shell holds 1.88 s and 2.27 p electrons, of which the p orbital along the axis of Vzz holds 0.80 electrons, and the two across it 0.73 each on average. These counts move charge from anions to cations, so they compare only between sites with like neighbours, and to about 0.03 electron. In our tests an imbalance of under 0.2 electron followed the gradient poorly. In a few test crystals an s electron was worth about −19 mm/s of shift, and a p electron +1."]}, "run_times": {"this_property": ["r²SCAN single point with electric field gradients (18 atoms, 120 k-points): 29 s on 4 vCPUs (AMD EPYC).", "r²SCAN single point (18 atoms, 120 k-points): 43 s on 4 vCPUs (AMD EPYC).", "Together these used 4.8 vCPU-minutes."]}}